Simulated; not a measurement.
{"formula": "MgGeN2", "space_group": "Pna2_1", "property": "core-level shift in X-ray photoemission", "of": {"line": "Mg 2p", "reference": "magnesium, in space group 194"}, "method": {"name": "r²SCAN without spin–orbit coupling, with a core electron taken out of one atom in a supercell of 64 atoms, and the valence electrons relaxed (ΔSCF). Our own script subtracts the reference crystal's result", "program": "VASP 6.6.1, with our DFT code and pydefect 0.10.1 for a charged supercell's images", "known_error": "In our tests on 31 lines of mostly covalent crystals with a gap and no oxygen or halogen, it missed the measured shifts by 0.3 eV on average, usually too high, and by about 0.9 in diamond, AlN and ZnS, while in ionic oxides most shifts were about 1 eV too high."}, "notes": ["The hole leaves the supercell charged. The screening part includes a correction of +0.49 eV for its periodic images, with the electrons' permittivity of 4.5 to 4.7 that our DFT code gives in r²SCAN.", "Counted from the valence band's top, as the known error's measurements of such crystals are too, a shift tells as much of that top as of the atom's charge. Counted from the Fermi level, as most spectra are, the line would lie higher by up to that top's real distance from the conduction band. The top is r²SCAN's, whose error differs between kinds of state, so a small shift between two crystals with unlike tops may be the functional's.", "A positive shift is a higher binding energy than the reference's. The initial-state part is from the level's depth in the ground state, and the screening part is positive where the hole is screened less well than in the reference. Satellites, vibrations and surfaces are left out.", "The level's depth is from the crystal's own cell, and the screening part from two runs of the supercell with the same settings, with the hole and without. There the hole's atom is a species of its own, and the others may have softer PAW files.", "The reference was calculated at its measured structure.", "The remaining notes are on the crystal's structure and ground state.", "The gap in r²SCAN is typically 20 to 30% too narrow, by our tests."], "values": {"binding_energy_from_the_valence_band_top_eV": 47.85, "binding_energy_shift_eV": -1.65, "initial_state_part_eV": -3.36, "screening_part_eV": 1.71, "counted_from": "the valence band's top", "reference_counted_from": "the Fermi level"}, "structure": {"cell": {"a": 5.497, "b": 6.606, "c": 5.171}, "sites": [["Mg", "4a", 0.0849, 0.1234, 0], ["Ge", "4a", 0.0736, 0.6258, 0.0078], ["N", "4a", 0.0598, 0.6066, 0.3673], ["N", "4a", 0.1006, 0.1439, 0.406]], "relaxed_in": "r²SCAN", "starting_structure": "a calculated one from the Materials Project"}, "ground_state": {"method": "r²SCAN", "program": "our DFT code", "energy_above_hull_meV_per_atom": 0, "magnetic_order": "none"}, "notes_on_the_results": {"notes": ["The remaining notes are on the crystal's structure and ground state.", "An estimate puts this formula's other structure higher. It rests on a stored DFT result in our DFT code's r²SCAN+rVV10, shifted by a fit to the scale of our DFT code's r²SCAN. Only the shift depends on a structure that a learned potential relaxed."]}, "run_times": {"this_property": ["Our DFT code, r²SCAN DFPT permittivity and Born charges with their ground state (16 atoms, 54 k-points, 54-point k-mesh for the density and further k-points of its own for the field's response): 29 s on 16 vCPUs (Intel Xeon).", "pydefect, image-charge correction: 1 s on 4 vCPUs (AMD EPYC).", "Its runs, timed or not, include those on its reference."]}}